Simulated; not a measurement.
{"formula": "Zr3Co6Ga2", "space_group": "Im-3m", "property": "Bader charges", "method": {"name": "r²SCAN, with Bader's analysis of the density", "program": "our DFT code", "known_error": "In our tests on over 100 crystals, our DFT code's and VASP's mean charges of an element differed by 0.01 e in the median, and by about 0.3 e at most, in perchlorates, where our DFT code's match a calculation with all the electrons."}, "notes": ["A Bader charge is not an oxidation state: in a salt it's usually smaller, and in an alloy it also counts how the atoms share the space.", "Our own script averages the atoms' charges, and gives any maximum of the density on a bond between two like atoms of a non-metal or metalloid to those atoms.", "Electrons between the atoms, as in an electride, count as an atom's unless the density has a maximum there.", "The remaining notes are on the crystal's structure and ground state.", "r²SCAN puts the magnetic metals Cr, Fe and Co too low in energy beside many of their compounds, so one that has been made can seem unstable, most of all where that element is among its competing phases.", "r²SCAN can give a metal moments that are too large, or that the real one lacks, and can choose the wrong order."], "structure": {"cell": {"a": 8.584}, "sites": [["Zr", "12e", 0.2836, 0, 0], ["Co", "24h", 0, 0.3425, 0.3425], ["Ga", "8c", 0.25, 0.25, 0.25]], "relaxed_in": "r²SCAN", "starting_structure": "a calculated one from the Alexandria database"}, "values": {"mean_charges_e": {"Zr": 1.28, "Co": -0.51, "Ga": -0.4}, "mean_basin_volumes_Å3": {"Zr": 16.2, "Co": 13.1, "Ga": 15.6}}, "ground_state": {"method": "r²SCAN", "program": "our DFT code", "energy_above_hull_meV_per_atom": 55, "magnetic_order": "ferromagnetic"}, "run_times": {"this_property": ["Our DFT code, r²SCAN single point with Bader charges (22 atoms, 7×7×7 k-mesh, spin-polarised): 40 s on 16 vCPUs (AMD EPYC)."]}}